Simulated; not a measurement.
{"formula": "BaHI3O9", "space_group": "P2_1/c", "property": "point defect", "of": {"defect": "Ba vacancy"}, "method": {"name": "r²SCAN supercell at one k-point, searched from several starting structures in PBEsol, corrected for its size, and set against HSE06's band edges", "program": "VASP 6.6.1, with our DFT code for the band edges and the permittivity, and pydefect 0.10.1 for the correction"}, "notes": ["Charges from +2 to −2 were calculated, in a supercell of 112 atoms whose images lie 11.2 Å apart. There, at one mean-value k-point, away from Γ, VASP relaxed 65 defect structures with PBEsol, and then, with r²SCAN, the best at each charge that the defect held. A relaxation stops, often at its first step in the second functional, once it is predicted to gain under 4 meV more in the first or 8 meV in the second, and that gain is counted. One that runs out of steps may have up to 50 meV left. The size correction (after Kumagai and Oba) uses a static permittivity of 9.0 to 11.4 by axis.", "The band edges are HSE06's, by our DFT code, 4.7 eV apart. Aligned by the mean electrostatic potential, HSE06's valence-band top lies 0.58 eV below r²SCAN's, and its conduction-band bottom 0.32 eV above r²SCAN's, whose gap is 3.84 eV with the supercell's settings. These values leave out spin–orbit coupling, which narrows the ground state's gap by 0.11 eV. Unless it is said below, a deep level stays put while those edges move, so its depth changes by that edge's shift.", "Only the nearest neighbours are listed, so longer bonds may be left out.", "The remaining notes are on the crystal's structure and ground state.", "The gap in r²SCAN is typically 20 to 30% too narrow, by our tests.", "With spin–orbit coupling a gap in r²SCAN is usually too narrow, so it needn't be nearer the real one than the gap without."], "caution": "Some of these results are doubtful; see the notes after them.", "values": {"stable_charges": null, "transition_levels": null, "formation_energy_with_fermi_level_at_valence_band_top_eV": null, "formation_energy_with_fermi_level_in_mid_gap_eV": null}, "structure": {"cell": {"a": 7.793, "b": 8.038, "c": 13.849, "beta": 92.76}, "sites": [["Ba", "4e", 0.1513, 0.2041, 0.001], ["H", "4e", 0.2817, 0.6635, 0.6759], ["I", "4e", 0.0299, 0.5095, 0.2318], ["I", "4e", 0.3219, 0.6696, 0.9667], ["I", "4e", 0.4335, 0.2054, 0.2715], ["O", "4e", 0.0071, 0.1889, 0.6701], ["O", "4e", 0.0527, 0.5469, 0.6526], ["O", "4e", 0.1623, 0.1031, 0.3287], ["O", "4e", 0.1804, 0.5526, 0.0415], ["O", "4e", 0.2329, 0.6277, 0.4874], ["O", "4e", 0.3375, 0.7019, 0.7367], ["O", "4e", 0.3378, 0.1005, 0.8045], ["O", "4e", 0.4031, 0.2152, 0.1421], ["O", "4e", 0.485, 0.1758, 0.4524]], "relaxed_in": "r²SCAN", "starting_structure": "a measured one from the Crystallography Open Database"}, "ground_state": {"method": "r²SCAN", "program": "our DFT code", "energy_above_hull_meV_per_atom": 0, "magnetic_order": "none"}, "notes_on_the_results": {"notes": ["The defect's levels aren't settled, since at a charge of +2, +1 and −1 a run didn't finish or didn't settle.", "The study goes on without counting those runs of the defect, so none of the numbers below is settled. The perfect crystal itself may gain by the distortion that one of the defect's states sets off. As the Fermi level rises through the gap, the defect's charge goes from +2 to +1, then 0, then −1, then −2. (+2/+1) lies 0.44 eV above the valence-band top and 4.30 eV below the conduction-band bottom. (+1/0) lies 0.68 eV above the valence-band top and 4.06 eV below the conduction-band bottom. (0/−1) lies 1.26 eV above the valence-band top and 3.48 eV below the conduction-band bottom. (−1/−2) lies 1.35 eV above the valence-band top and 3.39 eV below the conduction-band bottom: its hole traps itself on a pair of O that were 2.75 Å apart. That comes from the closed shell's own orbital, counted from the band edge, which avoids the self-interaction that spreads such a carrier. This level moves with that edge, so HSE06's shift is no part of its depth.", "At a charge of −2, its 11 nearest O (at first 2.70 to 3.27 Å away) move by 0.1 to 0.4 Å outwards. At a charge of 0, one O atom nearby moves 1.3 Å, and then has 1 O at 1.40 Å, while one other O atom moves 0.7 Å. At a charge of +1, with one unpaired electron and 94% of the atoms' spin on two O, one O atom nearby moves 1.2 Å, and then has 1 O at 1.32 Å, while one other O atom moves 0.7 Å. At a charge of +2, one O atom nearby moves 1.4 Å, and then has 1 H at 1.05 Å, while one other O atom moves 1.4 Å, and 4 atoms have between them formed 2 O–O bonds of 1.39 to 1.45 Å. At a charge of −1 the defect has the trapped hole. It is shared by two O, which close from 2.75 to 2.37 Å and hold 64% and 30% of its orbital.", "Formation energy, not settled: 0.42 eV with the Fermi level in mid-gap (1.44 eV at the valence-band top and −4.32 eV at the conduction-band bottom), with a chemical potential, counted from the element at 0 K, of −8.67 eV for Ba, in equilibrium with solid H₂O from the Materials Project and solid Ba(IO₃)₂ from the Materials Project. By these energies the crystal can't form from H₂, I₂ and O₂ at 1000 K and 1 bar (−0.71 eV for H, −1.06 eV for I and −1.10 eV for O), so the growth that needs the least of those gases is taken, whether or not it is the best. Where the energy is below zero, the defect would form until it had moved the Fermi level.", "At a charge of −1 the defect can capture an electron from the conduction-band bottom, which frees 3.39 eV. Its luminescence isn't settled, since its levels aren't, so these numbers are only for information. The atoms then move, by 6.6 amu^½ Å in mass-weighted distance, and give 1.54 eV to phonons, so the emission peaks at 1.85 eV. Of that relaxation, 0.30 eV is the correction for the cell's size, mostly for the ions' polarisation beyond it. The motion and its forces are only those within the cell. By the forces that set off that motion, the phonons' mean energy is 47 meV, and so the Huang–Rhys factor is 33. That makes the band 0.64 eV wide at half its height in the cold, and 0.75 eV at 300 K. The two states' parabolas cross 0.55 eV up, which is the classical barrier to capture without light. Any error in HSE06's gap passes into these energies.", "At a charge of +2, +1, 0 and −1 at least one starting structure didn't settle, or rearranged the whole cell, and is left out. At a charge of 0 or above, the vacancy's holes can bond the anions around it in many ways. So further starting structures brought those anions together, or moved one towards the empty site. The most promising new structures, if any, were also relaxed in r²SCAN, and count where it finds them clearly lower. A still lower one isn't ruled out.", "The remaining notes are on the crystal's structure and ground state.", "The ground state's band edges weren't searched for again with spin–orbit coupling, so its gap with that may be too wide."], "on_the_method": {"known_error": "This sort of defect wasn't checked systematically, but donors' levels deeper than 0.1 eV were 0.4 eV from measured ones on average, and anion vacancies' 0.6 eV; formation energies were 0.5 eV off for Schottky and Frenkel pairs, nearly all in halides, and a like calculation of neutral oxygen vacancies was 0.8 eV off."}}, "run_times": {"this_property": ["Our DFT code, r²SCAN single point (56 atoms, 12 k-points): 9 s on 16 vCPUs (AMD EPYC).", "Our DFT code, HSE06 single point with band energies (56 atoms, 8 k-points, bands at 2 k-points): 4.8 min on 32 vCPUs (AMD EPYC).", "Our DFT code, r²SCAN single point with band energies (56 atoms, 24 k-points, bands at 4 k-points): 20 s on 16 vCPUs (AMD EPYC).", "Our DFT code, r²SCAN DFPT Γ-point phonons, permittivity and Born charges with their ground state (56 atoms, 12 k-points, further k-points of its own for the field's response): 9.4 min on 16 vCPUs (Intel Xeon).", "pydefect, finite-size charge corrections, 28 runs: 2 to 10 s each on 4 vCPUs, summing to 87 s.", "Its runs, timed or not, include those on the perfect crystal, and any on an element, but not those behind its hull of competing phases."]}}